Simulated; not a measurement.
{"formula": "AgPbPuCl6", "space_group": "P4_2nm", "property": "refractive index and optical absorption", "method": {"name": "r²SCAN+rVV10 by independent particles, moved to HSE06's gap, without excitons, local fields, phonons or spin–orbit coupling", "program": "dft", "known_error": "We have no test on magnets, and in our tests on 54 other crystals with direct gaps over 1.2 eV, it missed the refractive index measured below the gap by 3% on average."}, "notes": ["Spin–orbit coupling, which is left out, splits a partly filled f shell, and may change the gap and this spectrum markedly.", "The onsets share the error of HSE06's gap. We have no test on such magnets, and in our tests on four magnetic dioxides of actinides HSE06 missed the measured gap by 0.3 eV on average.", "The remaining notes are on the crystal's structure and ground state.", "A partly filled 5f shell has several states in r²SCAN, and a calculation can end in one that is up to 0.1 eV per atom above the lowest, with another gap and another ranking of the magnetic orders.", "r²SCAN puts the filled 5f levels of plutonium too high and the empty ones too low, so the real gap may be much wider than r²SCAN's, as it was by 1.5 to 2 eV in our tests of three dioxides.", "With spin–orbit coupling a gap in r²SCAN+rVV10 is usually too narrow, so it needn't be nearer the real one than the gap without.", "r²SCAN+rVV10 can choose the wrong magnetic order, or give one to a crystal that really has none."], "caution": "Some of these results are doubtful; see the notes after them.", "structure": {"cell": {"a": 6.456, "c": 12.741}, "sites": [["Ag", "2a", 0, 0, 0], ["Pb", "2a", 0, 0, 0.3326], ["Pu", "2a", 0, 0, 0.665], ["Cl", "4c", 0.1881, 0.1881, 0.833], ["Cl", "4c", 0.2012, 0.2012, 0.5065], ["Cl", "4c", 0.203, 0.203, 0.1583]], "relaxed_in": "r²SCAN+rVV10", "starting_structure": "a calculated one from the Alexandria database"}, "values": {"refractive_index_at_long_wavelengths": 1.82, "electronic_permittivity": 3.3, "refractive_index_at_589_nm": 1.85, "refractive_index_at_589_nm_by_polarisation": {"across c": 1.84, "along c": 1.87}, "birefringence_at_long_wavelengths": 0.036, "birefringence_at_589_nm": 0.037, "abbe_number": 36, "onset_of_direct_absorption_at_1_per_μm_eV": 3.78, "onset_above_band_gap_eV": 0.26, "onset_of_direct_absorption_at_10_per_μm_eV": 5.67, "direct_absorption_at_589_nm_per_μm": 0, "efficiency_of_an_ideal_solar_cell_0.5_μm_thick_by_direct_absorption_percent": 0.3}, "ground_state": {"method": "r²SCAN+rVV10", "program": "dft", "energy_above_hull_meV_per_atom": 74, "magnetic_order": "ferromagnetic", "kind_of_order_is_decided_in_this_method": false}, "notes_on_the_results": {"notes": ["Every transition is moved up by 2.38 eV, which makes the least direct gap 3.52 eV, as in HSE06. That is also its band gap.", "The transition across r²SCAN+rVV10's least direct gap, at Γ, is forbidden or nearly so: its Kane energy 2|p|²/m is under 0.01 eV. No transition at that point up to 3.0 eV higher has a mean Kane energy of 1 eV.", "Some polarisation reaches 1 per μm at 3.77 eV, but from 3.90 to 4.35 eV none does, and only at 4.41 eV do they all. By axis, it is first reached at 3.77 eV across c and 4.35 eV along c. In between, the strongest absorption falls back to 0.00 per μm, at 4.05 eV.", "Up to 11 eV, the mean ε₂, smoothed by 0.1 eV, has peaks of 0.45 at 4.9 eV, 0.86 at 5.8 eV, 2.7 at 6.9 eV and 4.8 at 8.7 eV.", "The shift exceeds the gap that it corrects, so the strength of the absorption near the edge is uncertain. Where that absorption is strong, the index is uncertain too, even at long wavelengths. In a magnet one shift for all transitions is crude, and those within an ion's own shell, which colour many such crystals, are missing. With Pb and Pu, spin–orbit coupling could lower the edge by anything from almost nothing to about 1.2 eV, and no value from this spectrum is corrected for that. If p, d or f levels of Pb and Pu form a band edge, spin–orbit coupling mixes them, which can brighten a weak or forbidden transition, though not one that parity forbids, and can shrink the spread between polarisations. r²SCAN+rVV10 misplaces the f levels of Pu, so the transitions from or to them are unreliable.", "A weaker band lies below the main absorption, and the onset at 1 per μm may be either's.", "The remaining notes are on the crystal's structure and ground state.", "The ground state's moments on plutonium are the spins alone, without the orbital moments that spin–orbit coupling brings. The real moments on plutonium, and their order, may be quite different, or they may vanish.", "The magnetic order is undecided, since the lowest states are too close to rank with confidence."]}, "run_times": {"this_property": ["HSE06 single point with band energies (18 atoms, 18 k-points, bands at 5 k-points, spin-polarised): 11 min on 16 vCPUs (Intel Xeon).", "HSE06 single point with band energies (18 atoms, 18 k-points, bands at 5 k-points, spin-polarised): 7.3 min on 32 vCPUs (Intel Xeon).", "PBEsol+U single point, 2 runs (18 atoms, 8 k-points, spin-polarised): 35 to 47 s each on 4 vCPUs (Intel Xeon).", "PBEsol+U search for the lowest filling of the orbitals (18 atoms, 8 k-points, spin-polarised, light settings): 1.9 min on 4 vCPUs (Intel Xeon).", "r²SCAN+rVV10 single point with independent-particle optics, 2 runs (18 atoms, 64 k-points, spin-polarised): 90 s (1 k-point for the optics, 53 empty bands) and 8.9 min (118 empty bands, k·p interpolation between the k-points) on 16 vCPUs (Intel Xeon).", "Together these used 9.9 vCPU-hours."]}}